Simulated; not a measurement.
{"formula": "NiPd8Cu2", "space_group": "C2/m", "property": "plasma frequency and Fermi velocity", "method": {"name": "r²SCAN", "program": "The DFT code and BoltzTraP2 26.3.1", "known_error": "In our tests on 28 metals, its plasma frequencies missed the measured ones by 13% in the median and were mostly too high, most of all in the magnets Fe and FeSn, at 1.7 and 2.6 times the measured."}, "notes": ["BoltzTraP2 interpolated the bands from 8854 irreducible k-points. The sums over the Fermi surface are at 300 K, without spin–orbit coupling. The plasma frequency is Drude's, unscreened. All electrons are taken to have one mean free path λ, which isn't calculated. Correlations that make electrons heavier are left out.", "These are the figures of the magnetic order that is given, and can change much with that order.", "The remaining notes are on the crystal's structure and ground state.", "r²SCAN can give a metal moments that are too large, or that the real one lacks, and can choose the wrong order."], "structure": {"cell": {"a": 13.721, "b": 3.872, "c": 6.079, "beta": 106.43}, "sites": [["Ni", "2a", 0, 0, 0], ["Pd", "4i", 0.0945, 0, 0.4505], ["Pd", "4i", 0.1812, 0, 0.9127], ["Pd", "4i", 0.361, 0, 0.8102], ["Pd", "4i", 0.4539, 0, 0.2684], ["Cu", "4i", 0.2733, 0, 0.3641]], "relaxed_in": "r²SCAN", "starting_structure": "a calculated one from the Alexandria database"}, "values": {"plasma_frequency_eV": 4.18, "rms_fermi_velocity_1e5_m_per_s": 3.21, "resistivity_times_mean_free_path_1e-16_ohm_m2": 12.4, "lowest_plasma_frequency_eV": 3.81, "highest_plasma_frequency_eV": 4.45, "resistivity_times_mean_free_path_along_best_axis_1e-16_ohm_m2": 10.9, "resistivity_times_mean_free_path_along_worst_axis_1e-16_ohm_m2": 14.4, "spin_polarisation_of_current_percent": 46}, "ground_state": {"method": "r²SCAN", "program": "dft", "energy_above_hull_meV_per_atom": 19, "magnetic_order": "ferromagnetic"}, "notes_on_the_results": {"notes": ["The plasma frequency is 4.45 eV at 23° from [101], 4.26 along b and 3.81 at 20° from [10−1], with a root mean square of 4.18.", "The resistivity times λ is 10.9 × 10⁻¹⁶ Ω m² along b, 12.4 at 32° from [101] and 14.4 at 12° from [10−1], with a harmonic mean of 12.4.", "The mean plasma frequency is 3.57 eV for the majority spin and 2.17 eV for the minority spin, which add in squares. In these sums the two spins have 0.26 and 0.65 states per eV and atom, with root-mean-square velocities of 5.12 and 1.98 × 10⁵ m/s. With one relaxation time, the current's spin polarisation is 46%, in favour of the majority spin."]}, "run_times": {"this_property": ["r²SCAN single point with band energies, 44 runs (11 atoms, 588 k-points, spin-polarised): from 42 s (bands at 331 k-points) to 2.0 min (bands at 354 k-points) on 16 vCPUs, summing to 48 min.", "BoltzTraP2, band interpolation and Boltzmann transport, 4 runs (11 atoms): from 24 s (18 bands, 146 irreducible k-points) to 73 s (19 bands, 2,974 irreducible k-points) on 4 vCPUs (Intel Xeon), summing to 2.5 min.", "BoltzTraP2, band interpolation and Boltzmann transport (11 atoms, 19 bands, 8,854 irreducible k-points): 5.7 min on 32 vCPUs (AMD EPYC).", "Together these used 16 vCPU-hours."]}}